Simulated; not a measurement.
{"defect": "La in place of Hf", "place": "8.4 Å from the electrode's outer plane at interface 1, in the monoclinic HfO₂", "stack": "monoclinic HfO₂(010) between TiN(001) electrodes with 3.7 more O per nm²", "series": ["La in place of the oxide's cation, in a stack of monoclinic HfO₂(010) between TiN(001) electrodes with 3.7 more O per nm², by its depth"], "model": "The clean cell has 296 atoms and an area of 107 Å², with sides of 10.6 and 10.7 Å. It repeats the electrode and the oxide with no vacuum, so it's a shorted capacitor with two interfaces, whose outer planes of metal are 21.8 Å apart. The electrode is 5 atomic planes of rock-salt TiN(001). It's strained by +2.5% and −3.0% in the plane, to fit the oxide, which has r²SCAN's lattice. The oxide has 4 O atoms beyond its formula for each interface. From interface 1 to 2, its planes of 8 cations have 12, 16, 16, 16, 16, 16, 16 and 12 O atoms before, between and after them. The learned potential PET-MAD annealed its faces from 2200 K, with springs that kept the electrode whole and the layers from mixing. r²SCAN took the lowest of 3 such stacks, tried 14 local disturbances on it (none of the last round lowered it by over 0.06 eV), and relaxed its atoms and period. It is one model, and a real interface has many structures. ", "method": "Plane-wave PAW DFT, with waves that fade out about a cutoff of 510 eV and end at 561, a shifted 2×2×1 k-mesh and 0.2 eV of Gaussian smearing, extrapolated to none. The meta-GGA r²SCAN and the screened hybrid HSE06 each relaxed all the atoms, and the meta-GGA LAK is a single point on r²SCAN's structures. Each functional's last run had a search for lower electronic states, and a free spin unless a note says otherwise. A hybrid gives the oxide the widest gap of these, and is the least suited to the metal. The learned potential PET-MAD relaxed 14 starts at this site. r²SCAN relaxed 1 of the resulting forms, and then the lowest with its ions moved as for a higher and a lower charge. HSE06 began from r²SCAN's lowest, from any near rival of another charge, and with those moves if a level lay near the Fermi level. Before r²SCAN's lowest form was chosen, another learned potential relaxed 64 distortions of the best so far, which gave no new form to try. The lattice is the clean stack's. Every formation energy includes r²SCAN's step to a 4×4×1 mesh, which is +0.00 eV. The oxide's band edges are its bulk's in the same functional, lined up by the potential at its inner atoms. The cell is neutral, so any charge on the defect comes from the electrodes, whose Fermi level sets it. Every value is for this cell's 9.4 × 10¹³ defects per cm², with no correction to a lone defect. Inside the oxide that density favours smaller charges, lowers a positive defect's levels and raises a negative one's. No value has vibrations or temperature.", "known_errors": "Against 10 measured barriers for electrons, in stacks with stoichiometric interfaces, HSE06 was 1.34 eV off on average (42% of their size), mostly too low. That failed our check, as it did no better between like cases than predicting no change. Against 8 measured barriers for electrons, in stacks with oxidised interfaces, HSE06 was 0.80 eV off on average (25% of their size), mostly too low. That failed our check, as it did no better between like cases than predicting no change. A defect's shift of the barrier had the measured sign in 9 of 9 cases in HSE06, as a median over sites, though 7 of those medians were under 0.1 eV. No formation energy or size of a shift was checked. Where this model's barriers differ from a real gate's, a defect inside the oxide can take another charge there, and its energy differs by about its charge times that. In r²SCAN, doubling the cell's area (at one k-point) lowered the formation energies of charged defects inside the oxide by 0.07 to 0.21 eV in HfO₂ (four cases, averaging 3.5% of their mean size) and by 0.4 to 0.5 eV in SiO₂ (three, 23%). It moved two in amorphous Al₂O₃ by −0.1 and +0.7 eV, the second of which had rebuilt the small cell's glass, and two at an interface by up to 0.06 eV. A harder search, from other random starts, agreed within 0.02 eV in 22 of 23 sampled cases, and lowered one O vacancy in a glass by 1.4 eV (23%). Both used only PET-MAD. Further starts from another learned potential lowered 5 of 50 cases by over 0.1 eV, by a median of 0.4 eV (19%) and up to 4.8, and the method says whether this case had those. No search annealed, so a lower form can still be missed, above all in a glass.", "conventions": "A formation energy exchanges atoms with double hcp La and hcp Hf. A solid element has its r²SCAN structure and no spin, and a hybrid's energy for a metal is a doubtful zero. Edges and peaks count from the Fermi level, and the near atoms' places from the defect, with z rising through the oxide from interface 1 to 2. The barrier runs from the Fermi level to the oxide's conduction edge, and HSE06's is for its own relaxed stack. The bands' shift fades towards a far electrode because the two are shorted. A peak is one in the density of Kohn–Sham states on the oxide's atoms near the defect, between −5 and +2.8 eV, and isn't a charge transition level. An orbital of both spins that lay wholly on those atoms would count as two states. The defect's charge state counts from the clean site, and is inferred from the count of electrons, the spin and the electrode's gain of Bader electrons, where those agree. Other charge states are given if they were found within 0.7 eV in r²SCAN, or 0.35 in HSE06. The electrode's gain is a tenth to four fifths of the charge, since the oxide's polarisation offsets part of it, and its outer layer can take part.", "the_site_in_the_clean_stack_in_r²SCAN": [{"atom": "Hf182", "bonds_angstrom": ["O 2.03", "O 2.06", "O 2.12", "O 2.14", "O 2.16", "O 2.24", "O 2.25"], "bader_charge": 2.73}], "formation_energy_eV": {"HSE06": 1.38, "LAK": 1.87, "r²SCAN": 1.61}, "inferred_charge_state": {"HSE06": "−1", "LAK": "−1", "r²SCAN": "−1"}, "electron_barrier_of_the_clean_interface_eV": {"HSE06": 1.87, "LAK": 1.81, "r²SCAN": 1.71}, "agreement_of_the_functionals": {"formation_energy": "the same sign in all, with a spread of 0.49 eV, or 30% of its mean size"}, "relaxed_structure": {"HSE06": {"bonds_angstrom": {"La297": {"O198": 2.24, "O174": 2.25, "O170": 2.33, "O186": 2.36, "O195": 2.42, "O192": 2.43, "O165": 2.47}}, "largest_move_of_a_host_atom_angstrom": {"within 5 Å": 0.34, "beyond": 0.07}, "near_atoms_angstrom": {"La297": [0.0, 0.0, 0.0], "O198": [-0.91, 1.02, 1.77], "O174": [0.34, 1.77, -1.35], "O170": [-1.3, -1.08, -1.62], "O186": [1.91, 1.11, 0.82], "O195": [1.4, -1.53, 1.26], "O192": [-1.46, -1.53, 1.21], "O165": [1.51, -1.11, -1.6], "Hf178": [1.89, 2.74, -0.38], "O162": [-2.38, 1.63, -1.77], "Hf202": [-2.6, -0.05, 2.3], "Hf160": [0.02, -2.39, -2.56], "Hf201": [2.73, -0.06, 2.22], "Hf208": [0.01, -2.31, 2.67], "Hf180": [-2.62, -2.36, -0.35], "Hf179": [2.68, -2.36, -0.35], "O185": [-3.46, 0.98, 0.76]}}, "r²SCAN": {"bonds_angstrom": {"La297": {"O198": 2.24, "O174": 2.26, "O170": 2.33, "O186": 2.37, "O195": 2.44, "O192": 2.45, "O165": 2.47}}, "largest_move_of_a_host_atom_angstrom": {"within 5 Å": 0.39, "beyond": 0.1}}}, "electrons": {"HSE06": {"oxide_edges_nearest_the_defect_in_the_clean_stack_eV": {"valence": -3.81, "conduction": 1.87}, "those_edges_as_the_layer_of_defects_shifts_them_eV": {"valence": -3.48, "conduction": 2.21}, "peaks_that_it_adds_in_that_gap": "none found", "bader_electrons_gained_by_the_electrode": -0.41, "bader_charges": {"La297": 2.18, "O198": -1.34, "O174": -1.35, "O170": -1.39, "O186": -1.34, "O195": -1.4, "O192": -1.4}, "their_changes_from_the_clean_stack": {"O198": 0.02, "O174": 0.01, "O170": 0.02, "O186": 0.01, "O195": 0.01, "O192": 0.01}, "spin_on_the_near_atoms_muB": 0.0, "shift_of_the_oxide's_bands_eV_by_distance_from_that_interface": {"4 Å": 0.15, "8 Å": 0.32, "12 Å": 0.31, "15 Å": 0.22, "18 Å": 0.11}}, "LAK": {"oxide_edges_nearest_the_defect_in_the_clean_stack_eV": {"valence": -2.99, "conduction": 1.81}, "those_edges_as_the_layer_of_defects_shifts_them_eV": {"valence": -2.69, "conduction": 2.11}, "peaks_that_it_adds_in_that_gap": "none found", "bader_electrons_gained_by_the_electrode": -0.42, "bader_charges": {"La297": 2.17, "O198": -1.35, "O174": -1.35, "O170": -1.39, "O186": -1.34, "O195": -1.4, "O192": -1.4}, "their_changes_from_the_clean_stack": {"O198": 0.02, "O174": 0.02, "O170": 0.02, "O186": 0.02, "O195": 0.01, "O192": 0.01}, "spin_on_the_near_atoms_muB": 0.0, "shift_of_the_oxide's_bands_eV_by_distance_from_that_interface": {"4 Å": 0.11, "8 Å": 0.29, "12 Å": 0.28, "15 Å": 0.19, "18 Å": 0.08}}, "r²SCAN": {"oxide_edges_nearest_the_defect_in_the_clean_stack_eV": {"valence": -2.87, "conduction": 1.71}, "those_edges_as_the_layer_of_defects_shifts_them_eV": {"valence": -2.59, "conduction": 1.99}, "peaks_that_it_adds_in_that_gap": "none found", "bader_electrons_gained_by_the_electrode": -0.4, "bader_charges": {"La297": 2.14, "O198": -1.32, "O174": -1.33, "O170": -1.37, "O186": -1.32, "O195": -1.38, "O192": -1.38}, "their_changes_from_the_clean_stack": {"O198": 0.02, "O174": 0.02, "O170": 0.02, "O186": 0.02, "O195": 0.01, "O192": 0.01}, "spin_on_the_near_atoms_muB": 0.0, "shift_of_the_oxide's_bands_eV_by_distance_from_that_interface": {"4 Å": 0.1, "8 Å": 0.28, "12 Å": 0.27, "15 Å": 0.18, "18 Å": 0.07}}}, "run_times": ["search of the defect's forms with the learned potential PET-MAD (296 atoms): 145 s on 16 vCPUs (Intel Xeon).", "relaxation with r²SCAN (296 atoms): 136 s on 16 vCPUs (AMD EPYC).", "single point with r²SCAN, 4 runs (296 atoms): 256 to 1,095 s each on 32 vCPUs (AMD EPYC, AMD EPYC 9755, Intel Xeon).", "relaxation with r²SCAN, 3 runs (296 atoms): 545 to 968 s each on 32 vCPUs (AMD EPYC).", "relaxations with a learned potential, and not DFT (296 atoms): 12 s on one shared H100.", "single point with HSE06, 2 runs (296 atoms): 221 to 240 s each on one H100.", "relaxation with HSE06 (296 atoms): 43 s on one H100.", "single point with HSE06 (296 atoms): 195 s on one H200.", "relaxation with HSE06 (296 atoms): 3,247 s on 60 vCPUs (Intel Xeon).", "run in the DFT code that needed a larger machine (296 atoms): 7,912 s on 60 vCPUs (Intel Xeon).", "single point with LAK, 2 runs (296 atoms): 731 to 2,507 s each on 32 vCPUs (AMD EPYC, Intel Xeon)."]}